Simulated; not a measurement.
{"formula": "YScS", "space_group": "P3m1", "property": "optical response and colour of a metal", "method": {"name": "r²SCAN", "program": "dft", "known_error": "In our tests on 21 metals, its reflectance near 633 nm missed the measured one by 4 percentage points in the median, but by 19 to 28 in copper, TiN and AuAl₂, and in an earlier test by 38 in VN."}, "notes": ["The spectrum is that of independent particles, without local fields or spin–orbit coupling. The free electrons' damping isn't calculated, but taken as 0.1 eV. The transitions between bands are smeared by 0.1 eV, and their lifetimes, which would smooth peaks and dips, are left out.", "A reflectance is a flat surface's at normal incidence, and the colour is that of its mirror reflection in daylight. They and ε are means over polarisations. The film is free-standing and has that mean ε, and the sunlight is AM1.5G. The sphere is far smaller than the wavelength, and a value for a range is a mean over photon energy. The dip is the lowest clear local minimum from 390 to 750 nm, and its place is only rough.", "These are the figures of the magnetic order that is given, and can change much with that order. The plasma energy and colour can be far off if the moments are false.", "The lowest plasmon is taken as the first energy at which ε₁ rises through zero with an ε₂ under 2, or under 5 if that zero is sharp. The strongest peak of energy loss can lie far higher. Over 8 eV ε₁ often grazes zero, so the plasmon can be many eV wide, and another zero could have counted. Its energy hasn't been tested against measurement.", "The remaining notes are on the crystal's structure and ground state.", "r²SCAN can give a metal moments that are too large, or that the real one lacks, and can choose the wrong order."], "values": {"unscreened_plasma_energy_of_free_electrons_eV": 1.78, "least_unscreened_plasma_energy_over_polarisations_eV": 1.12, "polarisation_of_plasmon_and_onset": "across c", "lowest_plasmon_eV": 12.35, "interband_onset_eV": null, "reflectance_percent": {"450 nm": 39, "550 nm": 40, "633 nm": 40, "650 nm": 39}, "permittivity_at_633_nm": {"ε1": 3.4, "ε2": 11}, "dip_in_reflectance": {"wavelength_nm": 680, "reflectance_percent": 38}, "interband_ε2": {"0.5 eV": 38, "0.75 eV": 31, "1 eV": 29, "1.25 eV": 23, "1.5 eV": 13, "2 eV": 11, "3 eV": 8.0, "5 eV": 6.1}, "colour_CIELAB": {"L*": 70, "a*": -1, "b*": 2, "C*": 2}, "sunlight_absorbed_by_an_opaque_piece_percent": 53, "daylight_through_a_10_nm_film_percent": 39, "width_of_hyperbolic_range_eV": 0.0, "absorption_of_a_small_sphere_in_water_um2_per_um3": {"400 to 700 nm": 22, "700 to 1350 nm": 8.8}, "mean_interband_ε2_from_800_to_2500_nm": 26}, "structure": {"cell": {"a": 3.663, "c": 6.042}, "sites": [["Y", "1a", 0, 0, 0], ["Sc", "1b", "1/3", "2/3", 0.4606], ["S", "1c", "2/3", "1/3", 0.7097]], "relaxed_in": "r²SCAN", "starting_structure": "a calculated one from the Alexandria database"}, "ground_state": {"method": "r²SCAN", "program": "dft", "energy_above_hull_meV_per_atom": 79, "magnetic_order": "antiferromagnetic"}, "notes_on_the_results": {"notes": ["The free electrons' plasma energy is 1.78 eV (2.0 across c and 1.1 along c). The plasmon is given for light polarised across c, where the crystal conducts best. That polarisation's ε₁ first rises through zero at 0.31 eV, but with an ε₂ of 20 that is too damped to count as a plasmon. The lowest zero that is sharp, or has little loss, is the plasmon at 12.35 eV.", "Up to 8 eV, the mean ε₂ of the transitions between bands has local peaks of 39 at 0.5 eV and 6.5 at 5.3 eV. For light polarised across c, the ε₂ of the transitions between bands is already over 1 at 0.3 eV, the lowest energy that is looked at, so no onset is given. A clear window, in which it stays under 1 just above the plasmon, is looked for only where the plasmon lies under 5 eV.", "At 633 nm, depending on the polarisation, it reflects 38% across c and 42% along c, a contrast of 4 points.", "Between 0.5 and 5 eV, a small sphere of it in water absorbs with its most prominent peak at 3.90 eV, where its cross-section for each volume is 56 μm² per μm³ and ε is −0.60 + 4.4i for the polarisation that absorbs most. The sphere's plasmon needs ε₁ near −3.5 and a small ε₂.", "From 3.01 eV to 3.98 eV, ε₁ is negative for one polarisation and positive for another, and that is the widest of several such stretches. But to count as hyperbolic it has to be larger in size than ε₂ in both, and no such range is 0.05 eV wide. Within that stretch it comes nearest at 3.84 eV, where ε is −0.83 + 5.0i across c and 2.3 + 5.1i along c."]}, "run_times": {"this_property": ["r²SCAN single point with independent-particle optics (6 atoms, 1,800 k-points, 89 bands, k·p interpolation between the k-points, spin-polarised): 53 s on 16 vCPUs (AMD EPYC)."]}}